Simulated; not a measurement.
{"formula": "Ba2Fe4AsP3", "space_group": "Amm2", "property": "magnetic ordering temperature, exchange couplings and magnons", "method": {"name": "r²SCAN linear response, with a classical Monte Carlo", "program": "The DFT code and UppASD 6.0.2"}, "notes": ["The spins are turned slightly, with all the electrons free to relax, and the energy is mapped on E = −Σ J e·e over pairs of unit vectors, so a positive J favours parallel spins.", "The Curie–Weiss temperature is much rougher than an ordering temperature, and can have the wrong sign where couplings compete.", "A coupling's neighbours are the number of such pairs that an atom of its first site has, on average.", "The remaining notes are on the crystal's structure and ground state.", "r²SCAN puts the magnetic metals Cr, Fe and Co too low in energy beside many of their compounds, so one that has been made can seem unstable, most of all where that element is among its competing phases.", "In square sheets of Fe in tetrahedra, r²SCAN gives moments that are too large, and often a gap. Real crystals with such sheets are mostly metals, with smaller moments or, as in FeSe and LiFeAs, no magnetic order.", "r²SCAN can give a metal moments that are too large, or that the real one lacks, and can choose the wrong order."], "caution": "Some of these results are doubtful; see the notes after them.", "values": {"neel_temperature_K": 976, "mean_field_temperature_K": 1590, "curie_weiss_temperature_K": -1270, "model_keeps_the_order": true, "magnon_bandwidth_meV": 331, "fastest_magnon_speed_km_per_s": 110, "slowest_magnon_speed_km_per_s": 25, "mean_spins_with_what_they_induce_μB": {"Fe": 2.82}, "chief_couplings": [{"pair": "Fe–Fe", "distance_Å": 2.69, "neighbours": 1, "spins": "parallel", "J_meV": 25.7}, {"pair": "Fe–Fe", "distance_Å": 2.78, "neighbours": 1, "spins": "parallel", "J_meV": 11.2}, {"pair": "Fe–Fe", "distance_Å": 2.8, "neighbours": 1, "spins": "opposed", "J_meV": -101.8}, {"pair": "Fe–Fe", "distance_Å": 2.87, "neighbours": 1, "spins": "opposed", "J_meV": -104.4}, {"pair": "Fe–Fe", "distance_Å": 3.88, "neighbours": 1, "spins": "opposed", "J_meV": -36.2}, {"pair": "Fe–Fe", "distance_Å": 3.94, "neighbours": 2, "spins": "opposed", "J_meV": -41.7}, {"pair": "Fe–Fe", "distance_Å": 4.0, "neighbours": 1, "spins": "opposed", "J_meV": -30.5}, {"pair": "Fe–Fe", "distance_Å": 6.41, "neighbours": 2, "spins": "opposed", "J_meV": -3.3}]}, "structure": {"cell": {"a": 5.465, "b": 5.673, "c": 12.824}, "sites": [["Ba", "2a", 0, 0, -0.0005], ["Ba", "2b", 0.5, 0, 0.5], ["Fe", "8f", 0.2543, 0.2468, 0.2539], ["As", "2a", 0, 0, 0.647], ["P", "2a", 0, 0, 0.3487], ["P", "2b", 0.5, 0, 0.1552], ["P", "2b", 0.5, 0, 0.8503]], "relaxed_in": "r²SCAN", "starting_structure": "a calculated one from the Materials Project"}, "ground_state": {"method": "r²SCAN", "program": "dft", "energy_above_hull_meV_per_atom": 5, "magnetic_order": "antiferromagnetic"}, "notes_on_the_results": {"notes": ["In this calculation it is a metal.", "All of one atom's couplings add up to: Fe +412 meV. In such a sum each counts as positive where it favours this order. The model fades them out between 12 and 24 Å, and each sum is of the faded ones, though the chief couplings are given whole. In the model, parallel spins lie 371 meV per spin above this order, with the structure held.", "In the model this order is stable against every small turn, so no spiral, canting or other order lies lower.", "In one direction its order has next to no stiffness, since its layers or chains are hardly coupled or since couplings cancel, and a lone layer or chain of such spins never quite orders. So the Monte Carlo's figure is only an estimate: the temperature at which the order spreads across the finite sample that was simulated, or across one of its layers. Whether and where the real crystal orders would depend on its anisotropy and on quantum fluctuations, which are left out.", "The magnons are from linear spin-wave theory without anisotropy. The higher magnons would be broadened by the electrons' spin flips.", "The response is on a k-mesh of 648 points, with a smearing of 0.1 eV.", "A metal's distant couplings converge slowly. In our test on 142 metals of up to 16 atoms, by the force theorem, a k-mesh 1.5 times as fine, with the couplings faded out by 36 Å, changed the mean-field temperature by a median 1%. It changed those stiffnesses and magnon speeds that we would give as values by a median 3%, and one in ten by over 14%, and it reversed the order's stability against small turns in 9 of the metals."]}, "run_times": {"this_property": ["r²SCAN single point (10 atoms, 96 k-points, spin-polarised, light settings): 17 s on 4 vCPUs (AMD EPYC).", "r²SCAN single point with exchange couplings (10 atoms, 648 k-points, spin-polarised): 18 min on 16 vCPUs (Intel Xeon).", "UppASD, classical Heisenberg Monte Carlo temperature scan with the model's ground state and spin waves (4 spins and 2,364 couplings per cell, supercells of some thousands of spins): 8.4 min on 4 vCPUs (AMD EPYC).", "Together these used 5.5 vCPU-hours."]}}